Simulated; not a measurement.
{"formula": "BaCl2·H2O", "space_group": "Pnma", "property": "point defect", "of": {"defect": "N on O's site"}, "method": {"name": "r²SCAN supercell at one k-point, searched from several starting structures in PBEsol, corrected for its size, and set against HSE06's band edges", "program": "VASP 6.6.1, with our DFT code for the band edges and the permittivity, and pydefect 0.10.1 for the correction", "known_error": "Twenty-four acceptors' levels were 0.26 eV from measured ones on average, and mostly too deep; formation energies were 0.5 eV off for Schottky and Frenkel pairs, nearly all in halides, and a like calculation of neutral oxygen vacancies was 0.8 eV off."}, "notes": ["Charges from +1 to −1 were calculated, in a supercell of 72 atoms whose images lie 10.2 Å apart. There, at one mean-value k-point, away from Γ, VASP relaxed ten defect structures with PBEsol, and then, with r²SCAN, the best at each charge that the defect held. A relaxation stops, often at its first step in the second functional, once it is predicted to gain under 4 meV more in the first or 8 meV in the second, and that gain is counted. One that runs out of steps may have up to 50 meV left. The size correction (after Kumagai and Oba) uses a static permittivity of 7.0 to 11.5 by axis.", "The remaining notes are on the crystal's structure and ground state.", "The gap in r²SCAN is typically 20 to 30% too narrow, by our tests."], "caution": "Some of these results are doubtful; see the notes after them.", "structure": {"cell": {"a": 11, "b": 4.515, "c": 9.124}, "sites": [["Ba", "4c", 0.1916, 0.25, 0.1013], ["O", "4c", 0.1535, 0.25, 0.5912], ["H", "4c", 0.0824, 0.25, 0.6551], ["H", "4c", 0.1185, 0.25, 0.494], ["Cl", "4c", 0.3783, 0.25, 0.8297], ["Cl", "4c", 0.3967, 0.25, 0.377]], "relaxed_in": "r²SCAN", "starting_structure": "a calculated one from the Materials Project"}, "values": {"host_band_gap_eV": 6.62, "stable_charges": [1, 0, -1], "transition_levels": [{"charges": "+1/0", "above_valence_band_eV": 2.04, "below_conduction_band_eV": 4.58}, {"charges": "0/-1", "above_valence_band_eV": 3.0, "below_conduction_band_eV": 3.62}], "formation_energy_with_fermi_level_at_valence_band_top_eV": {"+1": 1.5, "0": 3.54, "-1": 6.53}, "formation_energy_with_fermi_level_in_mid_gap_eV": 3.22, "growth_for_these_energies": {"favours_the_defect": "most", "chemical_potentials_from_elements_at_0_K_eV": {"N": -1.03, "O": -1.76}, "in_equilibrium_with": ["H₂ gas at 1000 K and 1 bar", "N₂ gas at 1000 K and 1 bar", "solid BaCl₂ from the Materials Project", "solid BaCl₂·2H₂O from the Materials Project"]}, "unpaired_electrons": {"+1": 0, "0": 1, "-1": 0}, "capture_of_a_carrier": {"charge_before": 0, "captures": "electron", "zero_phonon_line_eV": 3.62, "relaxation_energy_eV": 1.31, "mean_phonon_energy_meV": 49, "huang_rhys_factor": 26.5, "classical_barrier_to_nonradiative_capture_eV": 1.02, "emission_peak_if_radiative_eV": 2.31, "emission_width_at_300_K_eV": 0.69}}, "ground_state": {"method": "r²SCAN", "program": "our DFT code", "energy_above_hull_meV_per_atom": 1, "magnetic_order": "none"}, "notes_on_the_results": {"notes": ["Aligned by the mean electrostatic potential, HSE06's valence-band top lies 0.56 eV below r²SCAN's, and its conduction-band bottom 0.16 eV above r²SCAN's, whose gap is 5.89 eV with the supercell's settings. Unless it is said below, a deep level stays put while those edges move, so its depth changes by that edge's shift.", "At a charge of −1, it has 2 H at 1.02 Å, where O had 2 H at 0.97 Å. At a charge of 0, with one unpaired electron and 87% of the atoms' spin on one N, it has 2 H at 1.03 Å, where O had 2 H at 0.97 Å. At a charge of +1, it has 2 H at 1.03 Å, where O had 2 H at 0.97 Å, and lies 1.0 Å off the site, and 2 H atoms have moved 0.8 to 0.9 Å off their sites.", "These energies put the crystal 1 meV per atom above its competing phases of other formulas, which is within the functional's error, so it is taken as level with them, which narrows the chemical potentials' range or fixes them.", "At a charge of 0 the defect can capture an electron from the conduction-band bottom, which frees 3.62 eV. The atoms then move, by 4.0 amu^½ Å in mass-weighted distance, and give 1.31 eV to phonons, so the emission peaks at 2.31 eV. Of that relaxation, 0.40 eV is the correction for the cell's size, mostly for the ions' polarisation beyond it. The motion and its forces are only those within the cell. By the forces that set off that motion, the phonons' mean energy is 49 meV, and so the Huang–Rhys factor is 27. That makes the band 0.60 eV wide at half its height in the cold, and 0.69 eV at 300 K. The two states' parabolas cross 1.0 eV up, which is the classical barrier to capture without light. Any error in HSE06's gap passes into these energies. Stiff modes rule the phonons' mean energy, so the Huang–Rhys factor is a lower bound. The electron is taken from its band's edge, though by this method it first traps itself in this crystal, by 0.91 eV, which would lower the zero-phonon line by as much. In our tests in GaN, this method's emission peaks were 0.15 to 0.9 eV too low.", "Cl₂, H₂, N₂ and O₂ are taken as no richer than at 1000 K and 1 bar, and all else is at 0 K. With the Fermi level less than 0.08 eV below the conduction-band bottom its energy is below zero, so it would form until it had pushed the Fermi level back.", "Only the nearest neighbours are listed, so longer bonds may be left out. HSE06 often makes so wide a gap too narrow, by a few tenths of an eV or, in the widest, by over 2 eV, so levels may lie further from one edge or both than is given, and one just inside the true gap may be missed. The edges' error also passes into the formation energies of charged states, and of those with a shallow or localised carrier."]}, "run_times": {"this_property": ["Our DFT code, r²SCAN single point (24 atoms, 24 k-points): 13 s on 4 vCPUs (AMD EPYC).", "Our DFT code, HSE06 single point with band energies (24 atoms, 12 k-points, bands at 2 k-points): 88 s on 16 vCPUs (AMD EPYC).", "Our DFT code, r²SCAN single point with band energies (24 atoms, 48 k-points, bands at 4 k-points): 22 s on 4 vCPUs (AMD EPYC).", "Our DFT code, r²SCAN DFPT Γ-point phonons, permittivity and Born charges with their ground state (24 atoms, 24 k-points, further k-points of its own for the field's response): 49 s on 16 vCPUs (AMD EPYC).", "pydefect, finite-size charge corrections, 11 runs: 2 to 3 s each on 4 vCPUs (AMD EPYC), summing to 26 s.", "Its runs, timed or not, include those on the perfect crystal, and any on an element, but not those behind its hull of competing phases."]}}